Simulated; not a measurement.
{"property": "capture of carriers at a defect's level", "host": "4H-SiC", "formula": "SiC", "space_group": "P6_3mc", "defect": "F on a site of C next to Ge on a site of Si", "symbol": "F_C–Ge_Si", "level": "(+1/0)", "lies_on": "the hexagonal site of Si and the quasi-cubic site of C", "series": ["Capture at the levels of F_C–Ge_Si in 4H-SiC", "Capture at the (+1/0) level of F_C in 4H-SiC, alone and with a neighbouring defect", "Capture at the (+1/0) level of Ge_Si in 4H-SiC, alone and with a neighbouring defect"], "method": "Every value is calculated by DFT, and not measured, in our plane-wave PAW DFT code. Each is under its method's name: the screened hybrid HSE06; DD-r²SCAN, which is r²SCAN with a share of 1/ε∞ = 0.151 of unscreened exact exchange; the middle-range hybrid HISS; or plain r²SCAN, whose gap is too narrow. The cell has 160 sites, on r²SCAN's lattice, with a shifted 2×2×2 k-mesh and smooth cutoffs centred on 510 eV (HSE06 and HISS) and 570 eV (DD-r²SCAN and r²SCAN). Each charge's start came from a search of many sites, shapes and spins in r²SCAN and HSE06, on an earlier build. HSE06 relaxed those starts. To find two states that a downhill path joins, one charge's structure is then given the other charge and relaxed. Each method relaxed both states at those spins, and followed each along the line through the minima, with closed shells kept unpolarised. Lower electronic states were searched for at both minima's structures, and not at the other points. The points take a looser SCF tolerance than the default, which moved a test's energy by under 0.2 meV. Where the carrier leaves its orbital on the defect, the difference of the two curves is extended as a straight line. Levels have Kumagai and Oba's correction (Phys. Rev. B 89, 195205), and count from that method's own band edges. The ions beyond the cell are added, as a second vibration that a point charge displaces, to the relaxation energies, Huang–Rhys factors, light, barriers and cross-sections. Cross-sections follow Alkauskas, Yan and Van de Walle (Phys. Rev. B 90, 075202), on each method's anharmonic curves. All take HSE06's electron–phonon coupling with the bands within 26 meV of the edge, uncorrected for the cell's charge, and a point charge's Sommerfeld factor at HSE06's harmonic mean mass. That analysis is by our own code. There is no spin–orbit coupling, dispersion term, vibrational entropy or narrowing of the gap by vibrations.", "lab_check": {"result": "This kind missed most of the marks that were set before it was compared with measurements. Only its levels passed. The figures are HSE06's, mostly for Si, Ge and GaN, and no gate oxide or silicon nitride was checked.", "levels": "Passed in HSE06 and DD-r²SCAN, and missed in the other two. 55 of 57 were found, and missed by 0.13 eV on average (10% of the gap), and by up to 0.67. DD-r²SCAN's missed by 0.13, HISS's by 0.18 and r²SCAN's by 0.28. Differences within a host missed by 0.14 eV, which is 90% of their mean size, though those over 0.2 eV had the right sign in 93% of pairs. The only three in oxides (Ga₂O₃ and ZnO) were all about 0.4 eV too shallow (34 to 71% of their depth). HSE06's gaps of GaN and AlN are 8% too narrow, and the other hybrids' 5 to 16% too wide. Oxides' gaps may be further off.", "relaxation_energies": "Missed. 20 were too large by 0.17 eV on average (53% of the measured mean), as an offset and not a factor, and the other hybrids' were larger still. In GaN about 0.07 eV of that comes from how the measured ones are defined. Changes within a host were good to 28%, and those over 0.1 eV had the right sign in 96% of pairs. Ten phonon energies were 37% too low, largely as they leave out the ions beyond the cell.", "light": "Missed. All 16 energies were too low, by 0.45 eV on average (17%; DD-r²SCAN's missed by 12% and HISS's by 11%) and by up to 1.3 in ZnO, though changes over 0.2 eV within a host all had the right sign. Ten widths in GaN were within 11% on average, but their order was unreliable.", "cross_sections": "Missed badly. 30 of 44 got a value. The 16 that release under three times their relaxation energy were off by a median factor of 10, and by up to 10⁵. The other 14 were off by a median factor of about 6,000, and by up to 10¹⁰ or more, nearly all too low, as were all 7 at attractive centres.", "barriers": "Missed. The cross-sections' own had a value for only 11, which missed by 0.02 eV on average, or as much as their size. Of the 16 classical barriers on the curves, 8 were under 0.1 eV, and the rest were 0.12 to 2.3 eV. So a high barrier or a small cross-section here doesn't show that the real capture is slow."}, "known_error": "A random sample, of 69 levels of 25 defects, was repeated in HSE06 in a cell about twice as large, at one k-point. In gaps over 2 eV the levels moved by 0.3% of the gap on average, the relaxation energies by 1.5% of their mean and the barriers by 5% of theirs. In narrower gaps those were 1.3%, 7% and 27%, the last mostly in a few cases. Cross-sections typically moved under twofold, but at worst by over 10⁵ (in Ge). By the later, fuller set of those repeats, about one in nine distances between the minima, and one in seven Huang–Rhys factors, moved by 10% or more. Searching 26 crossings in all coordinates changed their barriers by about 20% of their mean, and lowered 5 by over 0.1 eV. In a small cell, VASP's HSE06 repeated 172 sums of the two relaxation energies to 0.3% of their mean in the wider gaps, and to 0.5% in the narrower. In one more it ended in another electronic state, and was 55% higher. A barrier that rests on an extended curve is rough. Searching 61 defects again, with three times the random moves, found a lower state at 7 of their 183 stable charges (4%).", "definitions": "Q is the mass-weighted distance along the straight line from the higher charge's minimum (x = 0) to the lower's (x = 1). A charge's relaxation energy is its energy at the other's structure above its own minimum. Its phonon energy is from the cell's curvature along Q about that minimum, and its Huang–Rhys factor counts the phonons in its relaxation. A barrier on the curves is the least classical energy at which the two states meet, with the carrier at its band's edge. Tunnelling or a crossing off the line can make a real activation energy far lower, and a repulsive centre's field adds to it. Marcus's is (released − λ)²/4λ, for the mean relaxation energy λ, where the two are within twofold. A capture is inverted if it releases more than the final charge's relaxation energy. Light's energies are vertical ones, between the level and that band's edge. They're given where they lie in the gap and both charges keep the carrier on the defect, and don't show that it glows. A width is at half height, for a Gaussian. It takes one vibration along the line for all those in the cell, and so is narrower than they would give wherever soft and stiff ones both take part. A cross-section is for direct capture by many phonons alone, into one final structure, and is the coefficient over √(3kT/m), with the density-of-states mass. It leaves out capture through excited or hydrogen-like states, other vibrations, Auger capture and light, so a real one can be far larger. The carrier is taken to be in its band, though many oxides trap holes by themselves. A host's atom between the sites, with an empty site beside it, has sometimes just swung aside by about 1 Å, with its bonds whole. A small v is a vacancy.", "notes_with_values_in_HSE06_unless_they_name_another_method": ["Some of these results are doubtful; see the notes after them."], "band_gap_eV": {"HSE06": 3.14, "DD-r²SCAN": 3.5, "HISS": 3.68, "r²SCAN": 2.61}, "level_above_valence_band_eV": {"HSE06": 2.87, "DD-r²SCAN": 2.98, "HISS": 3.27, "r²SCAN": 2.41}, "distance_between_the_minima_u½Å": {"HSE06": 1.93, "DD-r²SCAN": 2.07, "HISS": 2.06, "r²SCAN": 1.95}, "longest_move_of_an_atom_Å": {"HSE06": 0.28, "DD-r²SCAN": 0.31, "HISS": 0.31, "r²SCAN": 0.29}, "part_of_each_relaxation_energy_from_ions_beyond_the_cell_eV": 0.09, "states": [{"charge": 1, "net_spin_μB": 0, "structure_in_HSE06": "One Ge lies on a 4-fold site of Si, with 3 C at 1.94 to 2.04 Å. Those two atoms are 2.53 Å apart.", "relaxation_energy_eV": {"HSE06": 0.74, "DD-r²SCAN": 0.87, "HISS": 0.9, "r²SCAN": 0.77}, "phonon_energy_meV": {"HSE06": 51, "DD-r²SCAN": 53, "HISS": 54, "r²SCAN": 51}, "Huang_Rhys_factor": {"HSE06": 14.0, "DD-r²SCAN": 16.0, "HISS": 16.0, "r²SCAN": 14.0}}, {"charge": 0, "net_spin_μB": 1, "structure_in_HSE06": "One F lies 0.85 Å from a 4-fold site of C, with 1 Si at 1.64 Å. One Ge lies on a 4-fold site of Si, with 3 C at 1.95 to 2.06 Å and 1 F at 2.47 Å. Those two atoms are 2.47 Å apart.", "relaxation_energy_eV": {"HSE06": 0.35, "DD-r²SCAN": 0.39, "HISS": 0.42, "r²SCAN": 0.3}, "phonon_energy_meV": {"HSE06": 36, "DD-r²SCAN": 39, "HISS": 39, "r²SCAN": 36}, "Huang_Rhys_factor": {"HSE06": 8.2, "DD-r²SCAN": 8.6, "HISS": 9.1, "r²SCAN": 6.6}}], "electron_capture": {"reaction": "F_C–Ge_Si(+1) + e⁻ → F_C–Ge_Si(0)", "centre": "attractive", "energy_released_eV": {"HSE06": 0.27, "DD-r²SCAN": 0.52, "HISS": 0.41, "r²SCAN": 0.2}, "barrier_rests_on_an_extended_curve_in": "HSE06, DD-r²SCAN, HISS and r²SCAN", "barrier_on_the_curves_eV": {"HSE06": 0.03, "DD-r²SCAN": 0.0, "HISS": 0.02, "r²SCAN": 0.05}, "emitted_light_eV": {"DD-r²SCAN": 0.13}, "absorbed_light_that_frees_the_carrier_eV": {"HSE06": 1.01, "DD-r²SCAN": 1.39, "HISS": 1.31, "r²SCAN": 0.96}, "doubts_on_the_cross_section": "A value over 1.2e-13 cm² passes what s-wave scattering allows at 300 K, so it only shows that the capture is very fast.", "direct_multiphonon_cross_section_at_300_K_cm²": {"HSE06": 3.6e-13, "DD-r²SCAN": 7e-13, "HISS": 4.3e-13, "r²SCAN": 1.9e-13}, "its_range_among_the_hybrids_in_decades": 0.3, "in_HSE06": {"coupling_eV_per_u½Å": 0.093, "coupling_taken_at": "F_C–Ge_Si(0)", "Sommerfeld_factor_at_300_K": 9.5, "coefficient_at_300_K_cm³_per_s": 7.2e-06, "cross_section_cm²": {"150 K": 7.7e-13, "450 K": 2.3e-13}, "its_activation_energy_near_300_K_eV": -0.03}}, "hole_capture": {"reaction": "F_C–Ge_Si(0) + h⁺ → F_C–Ge_Si(+1)", "centre": "neutral", "energy_released_eV": {"HSE06": 2.87, "DD-r²SCAN": 2.98, "HISS": 3.27, "r²SCAN": 2.41}, "barrier_on_the_curves_eV": {"HSE06": "over 2.5", "DD-r²SCAN": "over 2.5", "HISS": "over 2.5"}, "emitted_light_eV": {"HSE06": 2.13, "DD-r²SCAN": 2.11, "HISS": 2.37, "r²SCAN": 1.64}, "its_width_at_0_K_eV": {"HSE06": 0.42, "DD-r²SCAN": 0.44, "HISS": 0.46, "r²SCAN": 0.43}, "absorbed_light_that_frees_the_carrier_eV": {"DD-r²SCAN": 3.37}, "doubts_on_the_cross_section": "In HSE06 the capture releases over three times its relaxation energy, where one vibration gives far too little, and other routes usually take over. The coupling along the line is very weak, as it is where symmetry forbids it, so other vibrations, or a band just past the edge, may carry the capture.", "direct_multiphonon_cross_section_at_300_K_cm²": {"HSE06": "under 1e-24", "DD-r²SCAN": "under 1e-24", "HISS": "under 1e-24", "r²SCAN": "under 1e-24"}, "in_HSE06": {"coupling_eV_per_u½Å": 0.0021, "coupling_taken_at": "F_C–Ge_Si(0)", "Sommerfeld_factor_at_300_K": 1.0}}, "agreement_between_methods": {"the_level_lies": {"in the gap's upper half": "HSE06, DD-r²SCAN, HISS and r²SCAN"}, "the_lower_barrier_on_the_curves_is": {"the electron's": "HSE06, DD-r²SCAN, HISS and r²SCAN"}, "the_electron's_capture_is": {"not inverted": "HSE06, HISS and r²SCAN", "inverted": "DD-r²SCAN"}, "the_hole's_capture_is": {"inverted": "HSE06, DD-r²SCAN, HISS and r²SCAN"}, "range_of_λ_among_the_hybrids_as_percent_of_its_mean": 18}, "atoms_in_HSE06": {"orbital_that_takes_the_carrier": "By Löwdin's projections at x = 0.5 and one k-point, which can make like atoms differ, it has 35% on Si1 (mostly p), and 15% on the half of the atoms that is furthest from the defect.", "bonds_and_near_distances_that_change_most_Å_from_+1_to_0": ["Si1–F1 1.791 → 2.260", "Si2–F1 1.793 → 1.645", "Si7–C8 1.869 → 1.897", "C7–Si6 1.860 → 1.887", "Si4–C5 1.892 → 1.867", "Si5–C4 1.889 → 1.865"], "columns": "atom | place at x = 0, in Å from the defect's middle | move to x = 1, in Å | moments at x = 0 and 1, in μB | Bader charges likewise", "nearest_atoms": ["F1 | 0.37 -1.04 -0.62 | -0.14 0.06 -0.11 | 0.00 0.02 | -1.00 -0.96", "Ge1 | -0.37 1.04 0.62 | -0.01 -0.05 0.01 | 0.00 0.01 | 1.11 1.13", "Si1 | 1.56 -1.67 0.56 | 0.21 -0.12 0.14 | 0.00 0.29 | 2.91 2.46", "Si2 | -0.14 -0.69 -2.31 | 0.00 0.00 -0.01 | 0.00 0.01 | 2.94 2.99", "C1 | -1.85 2.06 -0.10 | 0.01 0.00 0.00 | 0.00 0.01 | -2.55 -2.57", "C2 | -0.23 1.14 2.56 | 0.00 0.00 0.01 | 0.00 0.00 | -2.55 -2.57", "C3 | 1.31 1.95 -0.10 | -0.02 -0.01 0.00 | 0.00 0.00 | -2.50 -2.52", "Si3 | -1.84 -1.41 0.65 | 0.04 0.03 0.00 | 0.00 0.01 | 2.24 2.24", "C4 | 1.37 -3.36 -0.10 | -0.03 -0.01 -0.03 | 0.00 0.04 | -2.87 -2.92", "C5 | 2.93 -0.66 -0.10 | -0.01 0.03 -0.02 | 0.00 0.04 | -2.87 -2.92", "C6 | 1.31 -1.53 2.40 | 0.01 -0.01 0.08 | 0.00 0.02 | -2.84 -2.87", "Si4 | 2.87 1.12 0.55 | -0.01 0.00 -0.01 | 0.00 0.01 | 2.86 2.86", "Si5 | -0.21 -4.18 0.55 | 0.00 0.01 -0.01 | 0.00 0.02 | 2.85 2.86", "Si6 | 2.90 -4.24 0.55 | -0.01 0.04 0.00 | 0.00 0.07 | 2.86 2.83", "Si7 | 4.46 -1.55 0.55 | -0.04 -0.01 0.00 | 0.00 0.07 | 2.86 2.83", "C7 | 2.86 -5.98 -0.09 | 0.00 0.01 0.00 | 0.00 0.02 | -2.87 -2.87", "C8 | 5.97 -0.64 -0.09 | -0.01 0.00 0.01 | 0.00 0.02 | -2.86 -2.86"]}, "curves_in_HSE06": {"columns": "x | Q in u½Å | the cell's energy in eV above its own minimum, of F_C–Ge_Si(+1) | of F_C–Ge_Si(0). Brackets mark a point that the curve leaves out, as one charge's electrons are changing their state there or before it, and a dash one that wasn't obtained.", "points": ["-0.94 | -1.81 | 2.688 | (2.784)", "-0.77 | -1.48 | 1.475 | (1.610)", "-0.57 | -1.10 | 0.648 | (0.826)", "-0.41 | -0.79 | 0.281 | (0.492)", "0.00 | 0.00 | 0.000 | (0.266)", "0.25 | 0.48 | 0.057 | 0.200", "0.50 | 0.97 | 0.195 | 0.107", "0.75 | 1.45 | 0.392 | 0.031", "1.00 | 1.93 | 0.650 | 0.000", "1.55 | 2.99 | 1.497 | 0.217", "1.89 | 3.64 | 2.267 | 0.632", "2.26 | 4.37 | 3.401 | 1.424", "2.64 | 5.11 | 4.875 | 2.618"]}, "host_crystal": {"primitive_cell_Å": ["3.0779 0.0000 0.0000", "-1.5390 2.6655 0.0000", "0.0000 0.0000 10.0772"], "supercell_matrix": [[0, 4, 0], [2, -1, -1], [-5, -2, 0]], "nearest_image_Å": 12.3, "means_over_directions_in_r²SCAN": {"optical_permittivity": 6.64, "static_permittivity": 10.0, "mean_longitudinal_optical_phonon_meV": 121}, "masses_of_one_band_and_valley_in_HSE06": {"electron": {"density_of_states": 0.35, "harmonic_mean": 0.34}, "hole": {"density_of_states": 1.6, "harmonic_mean": 0.68}}}, "notes_on_the_results": {"notes_with_values_in_HSE06_unless_they_name_another_method": ["In HSE06, DD-r²SCAN, HISS and r²SCAN the carrier changes its orbital on the defect between the minima. The curves keep to one orbital, so barriers beyond that change are less sure."]}, "run_times": ["HSE06 relaxation and search for lower electronic states in our DFT code, 3 runs (160 atoms): 27 to 29 s each on one H100.", "HSE06 in our DFT code: both charges' relaxations, the points of both curves, and the searches for lower electronic states (160 atoms): 233 s on one H100.", "HSE06 relaxation of the perfect supercell, and band edges in the primitive cell, in our DFT code (160 atoms): 17 s on one H200.", "HSE06 electron–phonon couplings with the band edges in our DFT code (160 atoms): 142 s on one H100.", "DD-r²SCAN in our DFT code: both charges' relaxations, the points of both curves, and the searches for lower electronic states (160 atoms): 378 s on one H100.", "DD-r²SCAN relaxation of the perfect supercell, and band edges in the primitive cell, in our DFT code (160 atoms): 17 s on one H200.", "HISS in our DFT code: both charges' relaxations, the points of both curves, and the searches for lower electronic states (160 atoms): 328 s on one H100.", "HISS relaxation of the perfect supercell, and band edges in the primitive cell, in our DFT code (160 atoms): 24 s on one H200.", "r²SCAN in our DFT code: both charges' relaxations, the points of both curves, and the searches for lower electronic states (160 atoms): 1,449 s on 32 vCPUs (AMD EPYC 9755).", "r²SCAN relaxation of the perfect supercell, and band edges in the primitive cell, in our DFT code (160 atoms): 28 s on 32 vCPUs (AMD EPYC)."]}